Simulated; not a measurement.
{"formula": "PuI3Br", "space_group": "Imma", "property": "Bader charges", "method": {"name": "r²SCAN+rVV10, with Bader's analysis of the density", "program": "our DFT code", "known_error": "In our tests on over 100 crystals, our DFT code's and VASP's mean charges of an element differed by 0.01 e in the median, and by about 0.3 e at most, in perchlorates, where our DFT code's match a calculation with all the electrons."}, "notes": ["Sites are numbered by element in the order of the structure's list, and are given only where an element's atoms differ by 0.05 e or more.", "A Bader charge is not an oxidation state: in a salt it's usually smaller, and in an alloy it also counts how the atoms share the space.", "Our own script averages the atoms' charges, and gives any maximum of the density on a bond between two like atoms of a non-metal or metalloid to those atoms.", "The values leave out spin–orbit coupling.", "The remaining notes are on the crystal's structure and ground state.", "A partly filled 5f shell has several states in r²SCAN, and a calculation can end in one that is up to 0.1 eV per atom above the lowest, with another gap and another ranking of the magnetic orders.", "r²SCAN puts the filled 5f levels of plutonium too high and the empty ones too low, so the real gap may be much wider than r²SCAN's, as it was by 1.5 to 2 eV in our tests of three dioxides.", "r²SCAN+rVV10 can choose the wrong magnetic order, or give one to a crystal that really has none."], "caution": "The crystal's structure or ground state is in some doubt; see the notes after the results.", "structure": {"cell": {"a": 8.793, "b": 9.758, "c": 9.775}, "sites": [["Pu", "4c", 0.25, 0.25, 0.25], ["I", "4e", 0, 0.25, 0.0336], ["I", "8g", 0.25, 0.5472, 0.25], ["Br", "4e", 0, 0.25, 0.4358]], "relaxed_in": "r²SCAN+rVV10", "starting_structure": "a calculated one from the Alexandria database"}, "values": {"mean_charges_e": {"Pu": 1.86, "I": -0.43, "Br": -0.59}, "charges_of_unlike_sites_e": {"I1": -0.47, "I2": -0.4}, "mean_basin_volumes_Å3": {"Pu": 20.8, "I": 49.6, "Br": 39.3}}, "ground_state": {"method": "r²SCAN+rVV10", "program": "our DFT code", "energy_above_hull_meV_per_atom": 87, "magnetic_order": "antiferromagnetic"}, "notes_on_the_results": {"notes": ["The remaining notes are on the crystal's structure and ground state.", "The ground state's moments on plutonium are the spins alone, without the orbital moments that spin–orbit coupling brings. The real moments on plutonium, and their order, may be quite different, or they may vanish.", "The ground state's band edges weren't searched for again with spin–orbit coupling, so its gap with that may be too wide."]}, "run_times": {"this_property": ["Our DFT code, r²SCAN+rVV10 single point with Bader charges (20 atoms, 48 k-points, spin-polarised): 1.9 min on 16 vCPUs (Intel Xeon)."]}}